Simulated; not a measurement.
{"step": "CH2N* → CH2* + N*", "face": "C54-TiSi₂(131)", "about": "Part of a network of reactions for the thermal atomic layer deposition of TiSi2 on itself. The slab was cut from the crystal at rev-vdW-DF2's lattice (a = 4.805, b = 8.267, c = 8.541 Å), and is 7.5 Å thick, with its lowest 50% of atoms held and Si and Ti outermost. In rev-vdW-DF2 its surface energy is 10% above that of the lowest face that was tried, (111), at chemical potentials midway between those of the film's equilibria with its two neighbouring solids. In rev-vdW-DF2's tests of this slab with Cl, CO and an adatom, a finer k-mesh than the energies' moved an energy of adsorption by up to 0.01 eV (0.8%), a wider cell (where the site was the same) by 0.008 eV (0.5%), and more held layers by 0.01 eV (0.7%), where the percentages are of those energies' mean size. By rev-vdW-DF2's static energies this ending would take up more Si even at the film's Si-poor limit, so a lone fragment here binds to a face that would probably be partly covered. The film is taken to be this form of the crystal, though it may grow in another, or be amorphous.", "method": "Plane-wave PAW DFT in our DFT code. rev-vdW-DF2 made the structures and vibrations, from starts that learned potentials proposed, and r²SCAN+rVV10, optB88-vdW and RPBE are single points on those structures. optB88-vdW is close kin to rev-vdW-DF2, so their agreement shows little, and RPBE has no dispersion, so it binds large fragments too weakly. A star marks what is adsorbed. Each fragment is alone in its cell on a clean face, where a film that grows is crowded and rough. Energies are electronic, with no zero-point energy unless they say so. The slab is Ti24Si48, with its lowest 36 atoms held, in a cell of 1.11 nm² by 22.5 Å, with a dipole correction. Its k-mesh is 2×2 shifted for structures and 3×3 shifted for energies, which are extrapolated from a Gaussian smearing of 0.2 eV. Each energy had a search for lower electronic states. rev-vdW-DF2's also tested for a magnet, and the other methods have spin only where it found one. Wavenumbers are with the slab held still, so by the reduced mass the stretch of a bond to one of its atoms is too low, by up to about half where that atom is much the lighter. Reactants and products are each at their lowest found, and apart, from runs that aren't among those timed here. Atoms count as bonded within 1.22 times the sum of their covalent radii plus 0.1 Å, and hollows of different stacking aren't told apart.", "search": "The learned potential PET-MAD began 18 scans and 40 guesses with the bonds half made, and refined the lowest, which it also tried at 24 other places. Another learned potential climbed from 32 copies of the lowest tops. DFT tried 2 of the lowest paths, and a lower one may exist. Moves between sites and conformers are taken to be faster than the step. One calculator jumped between all these structures, which is the likely cause of any warning on its trajectory's energy.", "known_errors": ["Against 15 barriers of small molecules on Ru, Rh, Ir and NiAl, derived from measurements (three are those of functionals that match molecular beams, one of them RPBE), the mean absolute error was 0.41 eV (46% of the mean size) in rev-vdW-DF2, 0.50 (55%) in r²SCAN+rVV10, 0.35 (39%) in optB88-vdW and 0.16 (18%) in RPBE. On average rev-vdW-DF2 put the 7 from the gas 0.56 eV (77%) too low, the 5 splittings on the surface 0.29 eV (31%) too low and the 3 recombinations 0.28 eV (22%) too high. In rev-vdW-DF2, 29 differences between them of over 0.2 eV (0.87 on average) were 58% off, and 86% had the right sign. So rev-vdW-DF2 missed our pass mark (0.2 eV and 25%, with differences under 50% off and 85% right in sign). RPBE met it. Trends between faces are barely tested. No measured case had a halogen, a precursor or a large ligand, or was on Mo or a silicide.", "A random 162 steps were searched again on PET-MAD alone, about three times as hard and from another seed. In rev-vdW-DF2 its top was over 0.1 eV lower (about 14% of a typical barrier) in 24, and that much higher in 11. Only 10 of the lower ones were converged saddles that lead to the products, and those were at most 0.5 eV lower.", "As a test of the program alone, VASP made r²SCAN+rVV10 single points on the same structures for 1099 steps of smaller fragments without spin. Its barriers differed from our DFT code's by a mean 0.004 eV (0.6% of their mean size), and by at most 0.03."], "outcome": "The top is a saddle that was converged on DFT's forces, with a negative curvature along its mode. DFT relaxations from its two sides gave the structures before and after it. Those could stop at 0.05 eV/Å, so either may be a shelf and no true minimum.", "top_above_the_reactants_eV": {"rev-vdW-DF2": 1.38, "r²SCAN+rVV10": 1.5, "optB88-vdW": 1.38, "RPBE": 1.41, "range": "0.12 eV, 8% of their mean size (0.12 eV without RPBE)"}, "reaction_energy_eV": {"rev-vdW-DF2": -0.56, "r²SCAN+rVV10": -0.66, "optB88-vdW": -0.58, "RPBE": -0.5, "range": "0.16 eV, 28% of their mean size (0.10 eV without RPBE)", "signs": "agree"}, "rates": {"about": "By transition-state theory, at kT/h over the highest in free energy of the top and the two sides, with no tunnelling, diffusion or count of equivalent paths. Where two fragments meet, a constant is per site, and is to be multiplied by both coverages. The adsorbate's atoms vibrate harmonically on a rigid slab, with imaginary modes and those under 50 cm⁻¹ raised to that, which understates the entropy of what is loosely bound.", "°C": [200, 300, 400], "forward": {"rev-vdW-DF2_zero_point_change_to_the_top_eV": -0.06, "rev-vdW-DF2_prefactor_over_the_top_at_300_°C_per_s": "6.9e+12", "log10_rate_constant_per_s": {"rev-vdW-DF2": [-1.2, 1.3, 3.0], "r²SCAN+rVV10": [-2.5, 0.2, 2.2], "optB88-vdW": [-1.2, 1.3, 3.0], "RPBE": [-1.6, 1.0, 2.8], "range": [1.3, 1.1, 0.8], "range_without_RPBE": [1.3, 1.1, 0.8]}}, "backward": {"rev-vdW-DF2_zero_point_change_to_the_top_eV": 0.02, "rev-vdW-DF2_prefactor_over_the_top_at_300_°C_per_s": "7.6e+12", "log10_rate_constant_per_s": {"rev-vdW-DF2": [-8.0, -4.3, -1.7], "r²SCAN+rVV10": [-10.3, -6.2, -3.4], "optB88-vdW": [-8.2, -4.5, -1.9], "RPBE": [-7.7, -4.1, -1.5], "range": [2.6, 2.1, 1.9], "range_without_RPBE": [2.3, 1.9, 1.7]}}}, "in_rev-vdW-DF2": {"apart": {"CH2N*": "C to 1 Ti; N to 1 Si and 2 Ti", "CH2*": "C to 1 Si and 2 Ti; H to 1 Ti", "N*": "N to 1 Si and 2 Ti"}, "along_the_path": {"before": {"eV_against_the_top_on_the_structures_mesh": -1.2, "parting_C1–N4_Å": 1.38, "bonded": "C to 1 Ti; N to 1 Si and 2 Ti"}, "top": {"eV_against_the_top_on_the_structures_mesh": 0.0, "parting_C1–N4_Å": 1.96, "bonded": "C to 1 Si and 1 Ti; N to 1 Si and 2 Ti"}, "after": {"eV_against_the_top_on_the_structures_mesh": -1.68, "parting_C1–N4_Å": 3.2, "bonded": "C to 2 Si and 1 Ti; N to 1 Si and 2 Ti"}}, "at_the_top": {"bonds_to_the_slab_Å": {"C1–Si(s)": [2.01], "C1–Ti(s)": [2.31], "N4–Si(s)": [1.81], "N4–Ti(s)": [1.99, 2.03]}, "own_bonds_Å": {"C1–H2": 1.09, "C1–H3": 1.1}, "bader_charge_e": -2.04, "bader_charges_e": {"C1": -0.62, "H2": 0.05, "H3": 0.05, "N4": -1.52}, "work_function_eV": {"clean": 4.38, "with_it": 4.25}, "d_band_centre_of_the_bonded_atoms_when_clean_eV": 1.09, "largest_move_of_a_slab_atom_Å": 0.33, "wavenumbers_cm-1": "489i 222 329 422 481 504 653 829 933 1326 2989 3075", "structure_Å": "C1 0.00 0.00 1.49; H2 -0.66 0.65 2.07; H3 0.71 -0.53 2.13; N4 0.99 1.56 0.84; Ti(s) 0.87 0.23 -0.63; Si(s) -1.22 -0.97 0.22; Ti(s) -0.07 3.05 -0.04; Si(s) 2.53 2.06 0.02"}}, "run_times": ["a search for a fragment's poses with the learned potential PET-MAD (76 atoms): 251 s on 16 vCPUs (Intel Xeon).", "a search for a step's saddles with the learned potential PET-MAD (76 atoms): 1,643 s on 16 vCPUs (Intel Xeon).", "rev-vdW-DF2 search for a saddle and its ends in our DFT code, with the learned potential PET-MAD choosing the steps (76 atoms): 569 s on 16 vCPUs (Intel Xeon).", "rev-vdW-DF2 relaxation of a slab in our DFT code (72 atoms): 31 s on 16 vCPUs (AMD EPYC).", "rev-vdW-DF2 single point on a slab in our DFT code, with a search for lower electronic states, 3 runs (72 to 76 atoms): 17 to 427 s each on 16 vCPUs (AMD EPYC, Intel Xeon).", "r²SCAN+rVV10 single point on a slab in our DFT code, with a search for lower electronic states, 2 runs (72 to 76 atoms): 97 to 176 s each on 16 vCPUs (AMD EPYC, Intel Xeon).", "optB88-vdW single point on a slab in our DFT code, with a search for lower electronic states, 2 runs (72 to 76 atoms): 38 to 41 s each on 16 vCPUs (AMD EPYC).", "RPBE single point on a slab in our DFT code, with a search for lower electronic states, 2 runs (72 to 76 atoms): 38 to 54 s each on 16 vCPUs (Intel Xeon).", "searches for saddles and their ends with a learned potential, and not DFT (76 atoms): 23 s on one shared H100.", "rev-vdW-DF2 force constants of an adsorbate by finite differences in our DFT code (76 atoms): 684 s on 16 vCPUs (Intel Xeon)."]}